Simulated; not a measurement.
{"formula": "Pb7SnTe8", "space_group": "Fm-3m", "property": "a calculation that gave no result", "of": {"calculation": "a search for hops corrected by DFT", "settings": {"ion": "Te", "by": "interstitial", "charge": 0, "directions": 1}}, "method": {"name": "a search for hops corrected by DFT, for the crystal as relaxed in r²SCAN+rVV10", "program": "UPET 0.3.1, and the DFT code"}, "notes": ["The remaining notes are on the crystal's structure and ground state.", "Without spin–orbit coupling, the gap in r²SCAN+rVV10 of a compound of Pb, Bi or Po can be far wider than the real one, as it is in PbTe and Bi₂Te₃.", "With spin–orbit coupling a gap in r²SCAN+rVV10 is usually too narrow, so it needn't be nearer the real one than the gap without."], "caution": "Some of these results are doubtful; see the notes after them.", "structure": {"cell": {"a": 12.943}, "sites": [["Pb", "4a", 0, 0, 0], ["Pb", "24d", 0, 0.25, 0.25], ["Sn", "4b", 0.5, 0.5, 0.5], ["Te", "8c", 0.25, 0.25, 0.25], ["Te", "24e", 0.2527, 0, 0]], "relaxed_in": "r²SCAN+rVV10", "starting_structure": "an ordered model of a disordered alloy, made by putting other elements into a structure from the Materials Project or the Crystallography Open Database and relaxing it with the learned potential PET-OMat"}, "ground_state": {"method": "r²SCAN+rVV10", "program": "dft", "energy_above_hull_meV_per_atom": 2, "magnetic_order": "none"}, "notes_on_the_results": {"notes": ["No barrier is given for interstitial Te in a neutral cell, since one candidate hop's saddle wasn't reached or wasn't sought, and the learned potential's rough energy halfway along it leaves open that this hop gives a lower path. The search ran in the learned potential PET-MAD, in a supercell of 64 atoms that repeats every 12.9 Å, with the crystal's lattice held. The supercell is neutral, but its interstitial may pass charge to the crystal's bands, and a real one may be charged. As the potential relaxes it in this supercell, without DFT, the interstitial can rest in several forms. Form A is a pair of Te atoms 2.70 Å apart that share one Te2 site. Form B, which is 0.26 eV higher, is a pair of Te atoms 2.66 Å apart that share one Te1 site. Form C, which is 0.26 eV higher, is at (0.11, 0.39, 0.39), with 4 Pb at 2.94 to 3.09 Å and 4 Te at 3.19 to 3.51 Å. Form D, which is 0.26 eV higher, is at (0.11, 0.11, 0.39), with 1 Sn at 2.79 Å and 3 Pb at 3.11 Å. In r²SCAN+rVV10, form A is the lowest, and form B is 0.19 eV higher, form D is 0.30 eV higher and form C is 0.32 eV higher. Energies are counted from the interstitial's lowest form, and the potential's values, in the same supercell, are in brackets. Those, and the lengths of the hops, come from structures that the potential relaxed and DFT didn't. The interstitial's hops calculated in r²SCAN+rVV10 are one from form A to form A, in which 3 atoms move together, by 1.98, 1.10 and 1.10 Å, with its saddle at 0.02 eV (0.05); one from form A to form D, in which 2 atoms move together, by 1.60 and 1.57 Å, at 0.35 eV (0.27). The potential's own energies, on structures that it relaxed and DFT didn't, give 0.27 eV in this supercell. Taken as they stand, DFT's give a path in the (1 −1 1) plane at 0.35 eV. That figure fails a check, so it may be far off, and doesn't count as a value. The potential's own figures are also in doubt, since the interstitial's forms shift against each other by 0.46 eV between supercells of 64 and 256 atoms. Within one search, any second potential only recalculates the energies, with no atom moved, and its figures aren't given here.", "In hindsight, the atoms don't move in step in the hop whose moves are 1.60 and 1.57 Å, though they're said to move together. At the top of its path, at least one of them has under a third of the fastest one's pace, for the length of its move."]}, "run_times": {"this_calculation": ["The learned potential PET-MAD, relaxations and nudged elastic bands for an interstitial's hops (65 atoms, at least 6 paths, minima and saddles relaxed again with 257 atoms): 11 min on 16 vCPUs (AMD EPYC).", "The learned potential PET-MAD, finite-difference Hessian to precondition DFT's steps, 6 runs (65 atoms): 29 to 43 s each on 4 vCPUs, summing to 3.6 min.", "r²SCAN+rVV10 single point, 13 runs (65 atoms, 4 k-points, spin-polarised): 43 to 86 s each on 16 vCPUs (AMD EPYC), summing to 13 min.", "Together these used 6.6 vCPU-hours."]}}